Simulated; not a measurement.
{"formula": "CePdCl6", "space_group": "P-1", "property": "band gap", "method": {"name": "HSE06, without phonons or spin–orbit coupling, but for the values that name the coupling", "program": "dft", "known_error": "In our three tests on gaps that end in an empty f level, HSE06 without spin–orbit coupling lay 0 to 1.1 eV above the measured optical gap."}, "notes": ["Coordinates of k are in the reciprocal axes of the conventional cell."], "caution": "The crystal's structure or ground state is in some doubt; see the notes after the results.", "values": {"band_gap_eV": 1.93, "gap_type": "indirect, but nearly direct", "valence_top_at": "zone-boundary point k = (0, 0, 0.5)", "conduction_bottom_at": "zone-boundary point k = (0.5, 0, 0.5)", "least_direct_gap_eV": 1.95, "least_direct_gap_at": "zone-boundary point k = (0.5, 0, 0.5)", "band_gap_with_spin_orbit_eV": 1.86}, "structure": {"cell": {"a": 6.029, "b": 6.719, "c": 6.957, "alpha": 55.95, "beta": 67.89, "gamma": 90}, "sites": [["Ce", "1a", 0, 0, 0], ["Pd", "1e", 0.5, 0.5, 0], ["Cl", "2i", -0.049, 0.7739, 0.4561], ["Cl", "2i", 0.2816, 0.4419, 0.8151], ["Cl", "2i", 0.4341, 0.8918, 0.8318]], "relaxed_in": "r²SCAN+rVV10", "starting_structure": "a calculated one from the Alexandria database"}, "ground_state": {"method": "r²SCAN+rVV10", "program": "dft", "energy_above_hull_meV_per_atom": 91, "band_gap_eV": 0.67, "magnetic_order": "none"}, "notes_on_the_results": {"notes": ["The gap with spin–orbit coupling is HSE06's, less the 0.07 eV that the coupling takes from the gap in r²SCAN on this structure.", "The remaining notes are on the crystal's structure and ground state.", "The crystal's relaxation moved far from the starting structure."]}, "run_times": {"this_property": ["HSE06 single point with band energies (8 atoms, 80 k-points, bands at 4 k-points): 2.3 min on 16 vCPUs (Intel Xeon).", "r²SCAN single point, 2 runs (8 atoms): 10 s (48 k-points) and 27 s (180 k-points) on 4 vCPUs (Intel Xeon).", "r²SCAN single point with band energies (8 atoms, 5×5×5 k-mesh, bands at 323 k-points): 8 s on 16 vCPUs (Intel Xeon).", "r²SCAN single point with band energies, 2 runs (8 atoms, 5×5×5 k-mesh): 21 s (bands at 15 k-points) and 42 s (bands at 44 k-points) on 4 vCPUs (Intel Xeon).", "r²SCAN+SOC single point with band energies (8 atoms, 80 k-points, with a search for the band edges over many further k-points): 20 s on 16 vCPUs (Intel Xeon).", "Together these used 51 vCPU-minutes.", "Of these, the runs added for a study of the band edges with spin–orbit coupling (methods run: r²SCAN, r²SCAN+SOC) used 14 vCPU-minutes.", "A calculation may also rest on runs that weren't added for it."]}}